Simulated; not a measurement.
{"formula": "BiSbTe3", "space_group": "P2/m", "property": "barrier to an atom's migration", "of": {"atom": "Te", "mechanism": "interstitial", "path": "the easiest"}, "method": {"name": "HSE06 in a supercell, on paths from nudged elastic bands in the learned potential PET-MAD", "program": "The DFT code, with UPET 0.3.1 and ASE 3.30 for the paths", "known_error": "In our tests on 21 barriers of charged defects in insulators, nearly all of them vacancies, HSE06 missed the measured one by 0.16 eV on average and was too low in 17, where r²SCAN missed by 0.13 eV; none of those defects was neutral."}, "notes": ["The barrier is the least energy, above the lowest form of one isolated interstitial, at which the hops that were found join into an endless path. The energy to make the interstitial, its binding to other defects, and zero-point motion are left out.", "The supercell has 60 atoms and repeats every 11.6 Å, with the crystal's lattice held. The supercell is neutral, but its interstitial may pass charge to the crystal's bands, and a real one may be charged. The lattice is r²SCAN+rVV10's, and HSE06's own could give another barrier. Nothing is added to HSE06 for the dispersion forces that the ground state's method has.", "The potential's own figures, the hops' lengths and the size corrections come from structures that the learned potential PET-MAD relaxed and DFT didn't. The potential was trained on r²SCAN.", "Each energy has its own size correction, for the strain between the defect and its periodic copies, which the potential finds in a cell of 240 atoms.", "HSE06 samples the supercell's whole zone with a mesh of 4 k-points.", "An element's sites are numbered in the order in which the structure lists them.", "The search follows a limited number of forms and hops, and can miss a lower path.", "Fixed settings of the search for hops, unless a run says otherwise: BFGS relaxes the defect's forms to 0.015 eV/Å or for 150 steps, whichever comes first. Each hop is first relaxed halfway along, in up to 5 of the roomiest ways past the atoms in between. Only hops that may bear on a barrier, and a few more, get a band, by one of those ways. Another way gets one only if its middle lies below that band's top, so a lower way can be missed. A band starts with 5 to 9 images between its ends, and has springs of 1 eV/Å² and the improved tangent. FIRE moves it to 0.3 eV/Å or for 25 steps, and then, with its top image climbing and looser limits for the others, to 0.04 eV/Å or for 80 steps. A band that passes a resting place is split there. A top image that hasn't settled is then moved on its own, by BFGS. A hop is given up if its ends relax to other places, if over 0.12 eV/Å is left on its top image, or if an atom jumps over 2.2 Å between images. In a larger cell BFGS relaxes each form and saddle to 0.01 eV/Å or for 110 steps, with a saddle kept from moving along its band. Any band still running 120 minutes into the search is stopped, and so is any relaxation at 180 minutes.", "Fixed settings of DFT's correction of a hop: it takes up to 10 quasi-Newton steps, which start from the potential's force constants and move no atom over 0.2 Å. They end once the next is predicted to change the energy by under 0.02 eV, or 0.06 after the last that is allowed, and that change is added. A saddle whose first forces reach 0.15 eV/Å (rms) is also tested by a step off it, if any step is left. HSE06 takes its own such steps after the semilocal functional's, from that one's geometry and force constants wherever it has settled the cell.", "The values leave out spin–orbit coupling.", "The remaining notes are on the crystal's structure and ground state.", "The ground state's two gaps alone don't show whether spin–orbit coupling has inverted the bands.", "Without spin–orbit coupling, the gap in r²SCAN+rVV10 of a compound of Pb, Bi or Po can be far wider than the real one, as it is in PbTe and Bi₂Te₃.", "With spin–orbit coupling a gap in r²SCAN+rVV10 is usually too narrow, unless the bands are inverted, so it needn't be nearer the real one than the gap without."], "caution": "Some of these results are doubtful; see the notes after them.", "structure": {"cell": {"a": 7.521, "b": 4.338, "c": 10.715, "beta": 103.49}, "sites": [["Bi", "2m", 0.3964, 0, 0.1946], ["Sb", "2n", 0.1015, 0.5, 0.8087], ["Te", "1a", 0, 0, 0], ["Te", "1e", 0.5, 0.5, 0], ["Te", "2m", 0.207, 0, 0.6467], ["Te", "2n", 0.2762, 0.5, 0.3593]], "relaxed_in": "r²SCAN+rVV10", "starting_structure": "an ordered model of a disordered alloy, made by putting other elements into a structure from the Materials Project or the Crystallography Open Database and relaxing it with the learned potential PET-OMat"}, "values": {"barrier_eV": 0.27, "path_crosses_the_crystal": "along b", "hops_calculated_in_DFT": [{"between": "form A and form C", "atoms_move_by_Å": [1.61, 0.88], "saddle_above_the_lowest_form_eV": 0.08}, {"between": "form B and form B", "length_Å": 1.09, "direction": "along b", "saddle_above_the_lowest_form_eV": 0.16}, {"between": "form A and form B", "atoms_move_by_Å": [2.63, 1.3, 1.27], "saddle_above_the_lowest_form_eV": 0.27}, {"between": "form C and form B", "atoms_move_by_Å": [1.31, 1.3, 1.21], "saddle_above_the_lowest_form_eV": 0.27}, {"between": "form A and form A", "atoms_move_by_Å": [1.68, 1.58, 1.27], "saddle_above_the_lowest_form_eV": 0.28}], "energy_above_the_lowest_form_eV": {"form A": 0.0, "form C": 0.04, "form B": 0.08, "form D": 0.14}, "neighbours_of_the_atom_that_moves_farthest": {"at_the_limiting_saddle": "1 Sb at 2.85 Å and 1 Bi at 3.88 Å", "nearest_other_atom_there": "Te at 2.86 Å", "nearest_Sb_there_had_they_not_moved": "2.34 Å"}, "size_correction_in_the_barrier_eV": 0.0, "by_the_learned_potential_alone": {"barrier_eV": 0.16, "energies_along_the_limiting_hop_without_size_correction_eV": [0.01, 0.09, 0.1, 0.1, 0.16, 0.09, 0.03, 0.04, 0.01], "limiting_hop_bows_by_Å": 1.1}}, "ground_state": {"method": "r²SCAN+rVV10", "program": "dft", "energy_above_hull_meV_per_atom": 0, "magnetic_order": "none"}, "notes_on_the_results": {"notes": ["As the potential relaxes it, without DFT, the interstitial can rest in several forms. Form A is a pair of Te atoms 2.74 Å apart, in place of one on a site of Te3. Form B, which is 0.01 eV higher, is a pair of Te atoms 2.71 Å apart, in place of one on a site of Te4. Form C, which is 0.05 eV higher, is a pair of Te atoms 2.71 Å apart, in place of one on a site of Te3. Form D, which is 0.09 eV higher, is a pair of Te atoms 2.71 Å apart, in place of one on a site of Te4.", "For comparison, r²SCAN+rVV10 by the DFT code puts the limiting saddle 0.21 eV above the same form of the interstitial, with the same correction for the cell's size, where HSE06 has 0.27.", "The interstitial and the saddle were both started with a spin, and ended with none.", "On the interstitial as r²SCAN+rVV10 had relaxed it, HSE06 found forces of 0.11 eV/Å (rms), and took 1 step, which moved atoms by up to 0.04 Å. On the saddle as r²SCAN+rVV10 had relaxed it, HSE06 found forces of 0.11 eV/Å (rms), and took 1 step, which moved atoms by up to 0.11 Å.", "Of 40 candidate hops, the potential has a finished band for 16. With no correction for the cell's size, it has the limiting hop's top at 0.16 eV. The lowest hops that this calculation left to the potential are one from form B to form D, in which 2 atoms move together, by 0.91 and 0.79 Å, with its top at 0.11 eV; one from form A to form B, in which 3 atoms move together, by 2.73, 1.54 and 1.27 Å, at 0.29 eV; one from form C to form D, in which 3 atoms move together, by 2.08, 1.60 and 1.11 Å, at 0.29 eV. Those with no finished band include one from form C to form B, in which 3 atoms move, by 2.38, 1.60 and 1.54 Å, whose roughly relaxed middle lies at 0.26 eV.", "For such a defect a potential can be much farther from DFT than for a simple ion in a salt. To the potential this lattice is squeezed, with a mean pressure of 0.8 GPa, which can shift its own values.", "In the supercell the potential has 0.16 eV for the saddle that limits its own easiest path, and on the same structures, with no atom moved, a second potential, PET-OMat, has 0.18 eV."]}, "run_times": {"this_property": ["HSE06 single point (10 atoms, 30 k-points): 17 s on 16 vCPUs (AMD EPYC).", "HSE06 single point, 18 runs (61 atoms, 4 k-points, spin-polarised): 4.5 to 5.9 min each on 32 vCPUs (AMD EPYC), summing to 98 min.", "r²SCAN+rVV10 single point (10 atoms, 30 k-points): 8 s on 4 vCPUs (AMD EPYC).", "r²SCAN+rVV10 single point, 18 runs (61 atoms, 4 k-points, spin-polarised): 39 to 61 s each on 16 vCPUs (AMD EPYC), summing to 15 min.", "The learned potential PET-MAD, relaxations and nudged elastic bands for an interstitial's hops, then single points of the smaller cell in PET-OMat (61 atoms, at least 16 paths, minima and saddles relaxed again with 241 atoms): 20 min on 16 vCPUs (AMD EPYC).", "The learned potential PET-MAD, finite-difference Hessian to precondition DFT's steps, 9 runs (61 atoms): 34 to 49 s each on 4 vCPUs, summing to 6.4 min.", "Together these used 62 vCPU-hours."]}}